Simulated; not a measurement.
{"fragment": "CH3CCH2N(CH3)CH3", "formula": "C5H11N", "face": "NiAl(100)", "about": "Part of a network of reactions for the thermal atomic layer deposition of NiAl on itself. The slab was cut from the crystal at rev-vdW-DF2's lattice (a = 2.881 Å), and is 8.6 Å thick, with its lowest 57% of atoms held and Al outermost. In rev-vdW-DF2 its surface energy is 26% above that of the lowest face that was tried, (110), at chemical potentials midway between those of the film's equilibria with its two neighbouring solids. In rev-vdW-DF2's tests of this slab with Cl, CO and an adatom, a finer k-mesh than the energies' moved an energy of adsorption by up to 0.02 eV (1.4%), a wider cell (where the site was the same) by 0.007 eV (0.4%), and more held layers by 0.03 eV (1.9%), where the percentages are of those energies' mean size.", "method": "Plane-wave PAW DFT. rev-vdW-DF2 made the structures and vibrations, from starts that learned potentials proposed, and r²SCAN+rVV10, optB88-vdW and RPBE are single points on those structures. optB88-vdW is close kin to rev-vdW-DF2, so their agreement shows little, and RPBE has no dispersion, so it binds large fragments too weakly. A star marks what is adsorbed. Each fragment is alone in its cell on a clean face, where a film that grows is crowded and rough. Energies are electronic, with no zero-point energy unless they say so. The slab is Al48Ni36, with its lowest 48 atoms held, in a cell of 1.00 nm² by 25 Å, with a dipole correction. Its k-mesh is 2×2 shifted for structures and 3×3 shifted for energies, which are extrapolated from a Gaussian smearing of 0.2 eV. Each energy had a search for lower electronic states. rev-vdW-DF2's also tested for a magnet, and the other methods have spin only where it found one. Free molecules and solids were relaxed in rev-vdW-DF2 too, in cells and meshes of their own, and each method has one cutoff for them and the slab. Atoms count as bonded within 1.22 times the sum of their covalent radii plus 0.1 Å, and hollows of different stacking aren't told apart. Wavenumbers are with the slab held still, so by the reduced mass the stretch of a bond to one of its atoms is too low, by up to about half where that atom is much the lighter.", "search": "The learned potential PET-MAD relaxed 112 starts, which were made by docking it at random sites. It then tried 96 changes to the lowest. Another learned potential relaxed 144 more starts. DFT relaxed 2 of the proposed structures.", "known_errors": ["Against 9 binding energies of H, O and small molecules on Ru, Rh and Ir, derived from measurements, the mean absolute error was 0.33 eV (29% of the mean size) in rev-vdW-DF2, 0.49 (43%) in r²SCAN+rVV10, 0.33 (29%) in optB88-vdW and 0.29 (25%) in RPBE. In rev-vdW-DF2, all of them were too strong. RPBE's error is mostly that of NH₃ and two alkanes, which it binds too weakly or not at all. In rev-vdW-DF2, 7 differences between them of over 0.2 eV (0.61 on average) were 25% off, and 100% had the right sign. So rev-vdW-DF2 missed our pass mark (0.2 eV and 25%, with differences under 50% off and 85% right in sign). Trends between faces are barely tested. No measured case had a halogen, a precursor or a large ligand, or was on Mo or a compound.", "A random 75 early fragments were searched again, about three times as hard and from another seed. In rev-vdW-DF2 that found a state over 0.1 eV lower (3% of a mean formation energy) in 6 of them, by at most 0.8 eV. The larger ones among them had had about 50 to 65 starts on PET-MAD, where later ones have 112."], "first_starts_that_became_something_else_on_PET-MAD": {"CH3CCHN(CH3)CH3* + H*": 2, "cyclo[C(CH3)CH2N(CH3)2]*": 1}, "formation_energy_eV": {"reaction": "5 CH4(g) + NH3(g) → CH3CCH2N(CH3)CH3* + 6 H2(g)", "rev-vdW-DF2": 2.82, "r²SCAN+rVV10": 3.28, "optB88-vdW": 2.7, "RPBE": 4.98, "range": "2.28 eV, 66% of their mean size (0.58 eV without RPBE)", "signs": "agree"}, "in_rev-vdW-DF2": {"bonded": "C to 2 Al; N to 1 Al", "bonds_to_the_slab_Å": {"C5–Al(s)": [2.06, 2.08], "N9–Al(s)": [2.12]}, "own_bonds_Å": {"C1–C5": 1.53, "C5–C6": 1.52, "C6–N9": 1.52, "N9–C10": 1.49, "N9–C14": 1.48}, "bader_charge_e": -1.55, "bader_charges_e": {"C1": 0.02, "C5": -1.17, "C6": 0.24, "N9": -1.12, "C10": 0.27, "C14": 0.28}, "work_function_eV": {"clean": 4.22, "with_it": 3.35}, "largest_move_of_a_slab_atom_Å": 0.18, "wavenumbers_cm-1": "89 121 133 164 204 222 239 257 271 285 325 392 406 462 488 554 794 869 893 926 990 1013 1040 1076 1087 1117 1159 1194 1259 1311 1350 1375 1400 1405 1417 1420 1428 1432 1440 1445 2702 2867 2875 2910 2912 2918 2928 2989 2991 3015 3022", "structure_Å": "C1 0.00 0.00 2.77; H2 -0.43 -0.75 3.46; H3 -0.85 0.56 2.34; H4 0.57 0.72 3.40; C5 0.87 -0.65 1.69; C6 1.97 -1.48 2.34; H7 1.80 -1.56 3.43; H8 1.99 -2.54 1.98; N9 3.41 -1.01 2.17; C10 4.29 -1.98 2.88; H11 4.18 -2.98 2.44; H12 4.02 -2.01 3.95; H13 5.34 -1.66 2.78; C14 3.57 0.31 2.83; H15 3.36 0.20 3.91; H16 2.87 1.03 2.39; H17 4.59 0.67 2.68; Al(s) 1.38 0.55 0.09; Al(s) -0.07 -1.68 0.14; Al(s) 3.81 -1.00 0.09"}, "run_times": ["a search for a fragment's poses with the learned potential PET-MAD (101 atoms): 544 s on 16 vCPUs (AMD EPYC).", "relaxations with a learned potential, and not DFT (101 atoms): 16 s on one shared H100.", "rev-vdW-DF2 relaxation of a slab, 3 runs (84 to 101 atoms): 53 to 302 s each on 16 vCPUs (Intel Xeon).", "rev-vdW-DF2 single point on a slab, with a search for lower electronic states, 3 runs (84 to 101 atoms): 25 to 516 s each on 16 vCPUs (AMD EPYC, Intel Xeon).", "r²SCAN+rVV10 single point on a slab, with a search for lower electronic states, 2 runs (84 to 101 atoms): 118 to 214 s each on 16 vCPUs (AMD EPYC, Intel Xeon).", "optB88-vdW single point on a slab, with a search for lower electronic states, 2 runs (84 to 101 atoms): 37 to 63 s each on 16 vCPUs (AMD EPYC, Intel Xeon).", "RPBE single point on a slab, with a search for lower electronic states, 2 runs (84 to 101 atoms): 58 to 68 s each on 16 vCPUs (Intel Xeon).", "rev-vdW-DF2 force constants of an adsorbate by finite differences in the DFT code, 3 runs (101 atoms): 364 to 577 s each on 16 vCPUs (AMD EPYC)."]}